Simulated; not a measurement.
{"formula": "CdSnSbAs", "space_group": "Cc", "property": "surface energy and work function", "of": {"face": "(1 1 0)", "terminations": ["Cd, with As at 0.57 Å beneath it as cut", "Sb, with Cd at 0.70 Å, Sb at 1.40 Å and Sn at 2.22 Å beneath it as cut"]}, "method": {"name": "r²SCAN+rVV10 on a slab", "program": "dft", "known_error": "In our r²SCAN tests, work functions were 0.2 eV too low on average and up to 0.7 (37 faces of 16 crystals), and five elements' mean surface energies within 21% of measurement; compounds' are untested."}, "notes": ["The surface stress is rough: in our test on one face of a metal, it went from 0.8 to 1.9 N/m with the mesh and the thickness.", "The cut breaks 4.6 Cd–Sb (2.81 to 2.82 Å), 2.3 Cd–As (2.65 Å) and 2.3 Sn–Sb (2.81 Å) bonds per nm², for the two new faces together.", "The slab's two sides differ, so its energy and stress are their means, and any pair of numbers is in the order of the terminations.", "The slab is bare and stoichiometric. A learned potential (PET-OMat) chose its cut and starting positions, from which r²SCAN+rVV10 relaxed it, with its middle held. A reconstruction may have been missed, and no other thickness was tried.", "The values leave out spin–orbit coupling."], "caution": "Some of these results are doubtful; see the notes after them.", "values": {"mean_surface_energy_J_per_m2": 0.63, "work_function_eV": [4.88, 4.24], "mean_tensile_surface_stress_averaged_over_directions_N_per_m": 1.1, "outer_atoms_move_out_from_slab_middle_A": [{"Cd": -0.97}, {"Sb": -0.06}]}, "structure": {"cell": {"a": 8.949, "b": 8.951, "c": 7.598, "beta": 125.32}, "sites": [["Cd", "4a", 0, 0.1382, 0], ["Sn", "4a", 0.0237, 0.3849, 0.5001], ["Sb", "4a", 0.1389, 0.1237, 0.7504], ["As", "4a", 0.1379, 0.3771, 0.2497]], "relaxed_in": "r²SCAN+rVV10", "starting_structure": "a calculated one from the Open Quantum Materials Database", "slab": {"atoms": 24, "thickness_A": 17.0, "surface_cell": {"a": 6.33, "b": 7.6, "gamma": 114.1}}}, "ground_state": {"method": "r²SCAN+rVV10", "program": "dft", "energy_above_hull_meV_per_atom": 9, "magnetic_order": "none"}, "notes_on_the_results": {"notes": ["Relaxing forms new Sb–Sb bonds of 3.03 Å.", "It moves Cd atoms by up to 1.1 Å, so the values are of a face that has rearranged, and may no longer end as it was cut.", "Another cut of this face gives 0.64 J/m², as the mean of its two sides.", "The remaining notes are on the crystal's structure and ground state.", "The ground state's bands, in r²SCAN+rVV10, touch or overlap only slightly, and that functional can close a real gap."]}, "run_times": {"this_property": ["The learned potential PET-OMat, first guess at the structure, which DFT may not use (8 atoms): 10 s on 4 vCPUs (AMD EPYC).", "The learned potential PET-OMat, screening and relaxations of candidate slabs, 3 runs (at most 112 atoms): from 43 s (1 face) to 5.0 min (14 faces) on 16 vCPUs, summing to 7.0 min.", "r²SCAN+rVV10 relaxation in a fixed cell, 5 runs (cell with vacuum): from 77 s (24 atoms, 30 k-points, 6 steps) to 6.3 min (48 atoms, 20 k-points, 11 steps) on 16 vCPUs (AMD EPYC), summing to 14 min.", "r²SCAN+rVV10 single point, 10 runs: from 21 s (8 atoms, 891 k-points) to 3.4 min (48 atoms, 40 k-points, cell with vacuum) on 16 vCPUs (AMD EPYC), summing to 16 min.", "r²SCAN+rVV10 single point with band energies, 3 runs (cell with vacuum): from 2.3 min (24 atoms, 56 k-points, bands at 20 k-points) to 4.2 min (48 atoms, 45 k-points, bands at 17 k-points) on 16 vCPUs (AMD EPYC), summing to 10 min.", "Together these used 13 vCPU-hours.", "These runs were for 5 cuts of its faces together."]}}